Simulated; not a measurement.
{"formula": "Mg2AgGa3", "space_group": "Pmm2", "property": "Bader charges", "method": {"name": "r²SCAN, with Bader's analysis of the density", "program": "our DFT code", "known_error": "In our tests on over 100 crystals, our DFT code's and VASP's mean charges of an element differed by 0.01 e in the median, and by about 0.3 e at most, in perchlorates, where our DFT code's match a calculation with all the electrons."}, "notes": ["Sites are numbered by element in the order of the structure's list, and are given only where an element's atoms differ by 0.05 e or more.", "A Bader charge is not an oxidation state: in a salt it's usually smaller, and in an alloy it also counts how the atoms share the space.", "Our own script averages the atoms' charges, and gives any maximum of the density on a bond between two like atoms of a non-metal or metalloid to those atoms.", "Electrons between the atoms, as in an electride, count as an atom's unless the density has a maximum there."], "values": {"mean_charges_e": {"Mg": 1.58, "Ag": -1.04, "Ga": -0.71}, "charges_of_unlike_sites_e": {"Ga1": -0.68, "Ga2": -0.74, "Ga3": -0.7}, "mean_basin_volumes_Å3": {"Mg": 6.6, "Ag": 25.4, "Ga": 23.4}}, "structure": {"cell": {"a": 3.136, "b": 4.56, "c": 7.588}, "sites": [["Mg", "1a", 0, 0, 0], ["Mg", "1b", 0, 0.5, 0.485], ["Ag", "1c", 0.5, 0, 0.3257], ["Ga", "1c", 0.5, 0, 0.6658], ["Ga", "1d", 0.5, 0.5, 0.1554], ["Ga", "1d", 0.5, 0.5, 0.8211]], "relaxed_in": "r²SCAN", "starting_structure": "a calculated one from the Alexandria database"}, "ground_state": {"method": "r²SCAN", "program": "our DFT code", "energy_above_hull_meV_per_atom": 37, "magnetic_order": "none"}, "run_times": {"this_property": ["Our DFT code, r²SCAN single point with Bader charges (6 atoms, 800 k-points): 21 s on 4 vCPUs (AMD EPYC)."]}}